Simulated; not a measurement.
{"formula": "BeO", "space_group": "P4_2/mnm", "property": "point defect", "of": {"defect": "Li on Be's site"}, "method": {"name": "HSE06 supercell at one k-point, with the atoms held where r²SCAN left them after a search in PBEsol, and corrected for its size", "program": "VASP 6.6.1, with our DFT code for the band gap and the permittivities, and pydefect 0.10.1 for the correction", "known_error": "Only two deep acceptors' levels were checked, which were 0.06 and 0.13 eV deeper than measured; it binds localised holes less deeply than our study in r²SCAN, by up to 2 eV in the widest gaps."}, "notes": ["Charges from +1 to −1 were calculated, in a supercell of 128 atoms whose images lie 10.7 Å apart. There, at one mean-value k-point, away from Γ, VASP relaxed seven defect structures with PBEsol, and then, with r²SCAN, the best at each charge that the defect held. A relaxation stops, often at its first step in the second functional, once it is predicted to gain under 4 meV more in the first or 8 meV in the second, and that gain is counted. One that runs out of steps may have up to 50 meV left. The size correction (after Kumagai and Oba) uses a static permittivity of 5.7 to 7.3 by axis.", "Only the nearest neighbours are listed, so longer bonds may be left out.", "The remaining notes are on the crystal's structure and ground state.", "A real form can lie above another if it is made at high pressure or temperature. DFT can also misrank two forms, as r²SCAN puts rutile above anatase, and hcp Co above bcc.", "The gap in r²SCAN is typically 20 to 30% too narrow, by our tests."], "caution": "Some of these results are doubtful; see the notes after them.", "structure": {"cell": {"a": 4.604, "c": 2.683}, "sites": [["Be", "4f", 0.1733, 0.1733, 0], ["O", "4g", 0.1889, 0.8111, 0]], "relaxed_in": "r²SCAN", "starting_structure": "a calculated one from the Materials Project"}, "values": {"host_band_gap_eV": 9.14, "stable_charges": [0, -1], "further_charges_may_be_stable": true, "transition_levels": [{"charges": "0/-1", "above_valence_band_eV": 0.99, "below_conduction_band_eV": 8.15}]}, "ground_state": {"method": "r²SCAN", "program": "our DFT code", "energy_above_hull_meV_per_atom": 15, "magnetic_order": "none"}, "notes_on_the_results": {"notes": ["VASP then ran HSE06 on two of the defect's structures and on the perfect cell, with the atoms held. Those are the states that were stable in r²SCAN or might become so, and the hybrid hasn't tested any other charge. The valence-band top is the perfect cell's highest level, moved by r²SCAN's step from its k-point to the true top, and the gap of 9.1 eV is HSE06's by our DFT code.", "As the Fermi level rises through the gap, the defect's charge goes from 0 to −1. (0/−1) lies 0.99 eV above the valence-band top and 8.15 eV below the conduction-band bottom. No positive state was found to be stable in the gap (but no starting structure put a second hole into the first one's distortion).", "Counting from the valence-band top, the study from r²SCAN's energies, in the same gap, has (0/−1) at 1.94 eV. That study's energy at a charge of 0 isn't plain r²SCAN's, whose self-interaction tends to spread a carrier. The trapped hole's energy is taken from its orbital, as calculated in the same structure without that carrier.", "At a charge of −1, it has 4 O at 1.77 to 1.85 Å, where Be had 4 O at 1.61 to 1.67 Å. At a charge of 0, with one unpaired electron and 70% of the atoms' spin on one O, it has 3 O at 1.73 to 1.77 Å, where Be had 4 O at 1.61 to 1.67 Å (of which 1 O is now 2.26 Å away), and lies 0.4 Å off the site.", "With self-interaction taken out, the study in r²SCAN traps a hole 1.94 eV from the valence-band top, at a charge of 0. Methods can differ by half an eV or more on such a carrier, even on one structure.", "HSE06 often makes so wide a gap too narrow, by a few tenths of an eV or, in the widest, by over 2 eV, so levels may lie further from one edge or both than is given, and one just inside the true gap may be missed.", "The remaining notes are on the crystal's structure and ground state.", "The crystal lies 15 meV per atom above another structure of this formula, a measured one (COD 9008861) in space group P6_3mc."]}, "run_times": {"this_property": ["Our DFT code, r²SCAN single point (8 atoms, 160 k-points): 4 s on 4 vCPUs (AMD EPYC).", "Our DFT code, HSE06 single point with band energies (8 atoms, 108 k-points, bands at 1 k-point): 7 s on 16 vCPUs (AMD EPYC).", "Our DFT code, r²SCAN single point with band energies (8 atoms, 539 k-points, bands at 4 k-points): 5 s on 4 vCPUs (AMD EPYC).", "Our DFT code, r²SCAN DFPT Γ-point phonons, permittivity and Born charges with their ground state (8 atoms, 160 k-points, further k-points of its own for the field's response): 12 s on 4 vCPUs (AMD EPYC).", "pydefect, finite-size charge corrections, 16 runs: 1 to 3 s each on 4 vCPUs, summing to 37 s.", "Its runs, timed or not, include those on the perfect crystal, and the semilocal search for the defect's structures."]}}